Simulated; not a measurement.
{"formula": "Pd4AgZn15", "space_group": "P4/mmm", "property": "relaxed structure and formation energy", "method": {"name": "r²SCAN", "program": "dft", "known_error": "On alloys and other crystals with few anions or none in our tests, it missed measured formation enthalpies by 0.05 eV per atom and volumes by 1.5% on average. Its competing phases and elements may have used any of our builds. Put on one zero, their energies agreed within 0.13 meV per atom in nine of ten, but about one magnetic run in fifty ended in another state."}, "notes": ["A learned potential took the relaxation's first steps, and DFT finished it. No distortion of lower symmetry was looked for, except any that an order of spins or orbitals brings, so the crystal may be unstable against one.", "The hull is built from a list of measured and predicted phases of these elements, in the same method. Most of those were relaxed by a learned potential and then loosely by DFT, which in a few left the potential's cell as it was.", "In our tests the cohesive energies of 22 transition metals missed by 0.4 eV per atom on average, and a compound carries its elements' errors in proportion.", "The states at the Fermi level are averaged over about 0.1 eV.", "A label such as Pd1 counts that element's sites, in the structure's order.", "The formation energy is relative to fcc Pd (ferromagnetic in r²SCAN, unlike the real metal; the moments lower that metal by about 10 meV per Pd atom), fcc Ag and hcp Zn.", "Our list of phases has no other structure of this formula, so none was compared."], "values": {"formation_energy_eV_per_atom": -0.285, "energy_above_hull_meV_per_atom": 29, "cohesive_energy_eV_per_atom": 2.35, "band_gap_eV": 0.0, "states_at_fermi_level_per_eV_per_atom": 0.24, "unenhanced_sommerfeld_coefficient_mJ_per_K2_per_mol_of_atoms": 0.56, "density_g_per_cm3": 8.96, "volume_Å3_per_atom": 14.04, "magnetic_order": "none", "dimensions_of_bonding": 3, "is_polar": false, "nearest_neighbours_Å": {"Pd–Zn": 2.68, "Zn–Zn": 2.68, "Ag–Zn": 2.72}, "neighbours": {"Pd1 and Pd2": "12 Zn at 2.68 to 2.72 Å [cuboctahedron]", "Ag": "12 Zn (4 at 2.72 and 8 at 2.76 Å) [cuboctahedron]", "Zn1": "4 Ag at 2.72 Å and 8 Zn at 2.76 Å [cuboctahedron]", "Zn2, Zn3 and Zn4": "8 Zn at 2.68 to 2.72 Å and 4 Pd at 2.70 to 2.72 Å [cuboctahedron]", "Zn5": "2 Pd at 2.69 Å, 8 Zn (2 at 2.69, 4 at 2.72 and 2 at 2.76 Å) and 2 Ag at 2.76 Å [cuboctahedron]", "Zn6": "4 Pd (2 at 2.68 and 2 at 2.69 Å) and 8 Zn (2 at 2.69, 2 at 2.70 and 4 at 2.72 Å) [cuboctahedron]"}, "shortest_distances_of_other_pairs_Å": {"Pd–Pd": 3.75, "Ag–Ag": 3.85, "Pd–Ag": 3.85}, "lowest_mixture_of_other_formulas": [{"formula": "PdZn3", "space_group": "I4/mmm", "share_of_atoms": 0.653, "formation_energy_eV_per_atom": -0.376, "structure_is_from": "the Materials Project"}, {"formula": "Pd2Zn11", "space_group": "I-43m", "share_of_atoms": 0.238, "formation_energy_eV_per_atom": -0.261, "structure_is_by_analogy": true}, {"formula": "Ag6Zn7", "space_group": "R-3m", "share_of_atoms": 0.108, "formation_energy_eV_per_atom": -0.052, "structure_is_from": "Alexandria"}], "energy_above_that_mixture_meV_per_atom": 29}, "structure": {"cell": {"a": 3.846, "c": 18.982}, "sites": [["Pd", "2g", 0, 0, 0.2028], ["Pd", "2g", 0, 0, 0.4002], ["Ag", "1a", 0, 0, 0], ["Zn", "1c", 0.5, 0.5, 0], ["Zn", "2e", 0, 0.5, 0.5], ["Zn", "2h", 0.5, 0.5, 0.203], ["Zn", "2h", 0.5, 0.5, 0.4015], ["Zn", "4i", 0, 0.5, 0.1041], ["Zn", "4i", 0, 0.5, 0.302]], "relaxed_in": "r²SCAN", "before_relaxation": {"source": "a calculated one from the Alexandria database", "space_group": "P4/mmm", "cell": {"a": 3.866, "c": 19.605}, "sites": [["Pd", "2g", 0, 0, 0.2025], ["Pd", "2g", 0, 0, 0.4], ["Ag", "1a", 0, 0, 0], ["Zn", "1c", 0.5, 0.5, 0], ["Zn", "2e", 0, 0.5, 0.5], ["Zn", "2h", 0.5, 0.5, 0.2023], ["Zn", "2h", 0.5, 0.5, 0.401], ["Zn", "4i", 0, 0.5, 0.1038], ["Zn", "4i", 0, 0.5, 0.3015]]}}, "notes_on_the_results": {"notes": ["No lower state came from starting with parallel spins."]}, "run_times": {"relaxation_and_ground_state": ["The learned potential PET-MAD, first guess at the structure, which DFT may not use (20 atoms): 12 s on 4 vCPUs (Intel Xeon).", "r²SCAN single point, 4 runs (20 atoms): from 18 s (128 k-points, light settings) to 32 s (128 k-points, spin-polarised, light settings) on 4 vCPUs (Intel Xeon), summing to 1.8 min.", "r²SCAN single point (20 atoms, 864 k-points): 20 s on 16 vCPUs (Intel Xeon).", "r²SCAN relaxation, 2 runs (20 atoms): 22 s (128 k-points, 6 steps) and 39 s (864 k-points, 5 steps) on 16 vCPUs (Intel Xeon).", "r²SCAN single point with band energies (20 atoms, 196 k-points, bands at 111 k-points): 23 s on 16 vCPUs (Intel Xeon).", "Together these used 36 vCPU-minutes."]}}